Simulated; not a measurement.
{"formula": "CaGe2O5", "space_group": "C2/c", "property": "infrared spectrum", "method": {"name": "r²SCAN, from the harmonic vibrations at Γ and the Born charges", "program": "dft", "known_error": "In our tests of r²SCAN on 200 measured infrared and Raman lines of 41 crystals, half of the frequencies were within 1.6% and nine in ten within 7%, soft ones worst, but no intensity was compared with a measurement."}, "notes": ["By symmetry, the optical modes are 9Ag + 12Bg, seen in Raman spectra alone; and 11Au + 13Bu, seen in infrared spectra alone.", "The lines are at their harmonic, transverse frequencies. Stability away from Γ wasn't calculated. Only some are described one by one, mostly the strongest. Intensities are areas, averaged over directions and for a mole of the formula as it's written. A relative one has the largest as 100, and is null where symmetry forbids the line. Brackets give the direction of the field that is absorbed. Only the main shares of the kinetic energy are given. A line with no motion named may still stretch bonds.", "The remaining notes are on the crystal's structure and ground state.", "A measured crystal that otherwise matches it is reported with a distortion to a lower symmetry, which the calculated one lacks.", "The gap in r²SCAN is typically 20 to 30% too narrow, by our tests."], "caution": "Some of these results are doubtful; see the notes after them.", "values": {"infrared_active_lines": 24, "strongest_line_cm-1": 313, "its_intensity_km_per_mol": 795, "total_intensity_km_per_mol": 5630, "highest_polar_longitudinal_frequency_cm-1": 852, "lines": [{"frequency_cm-1": 82, "symmetry": "Bg", "relative_intensity": null, "raman_active": true, "kinetic_energy": "Ca 56%, O 37%"}, {"frequency_cm-1": 266, "symmetry": "Bu (⊥ b)", "relative_intensity": 36, "raman_active": false, "kinetic_energy": "Ge 52%, O 31%, Ca 17%"}, {"frequency_cm-1": 293, "symmetry": "Bu (⊥ b)", "relative_intensity": 30, "raman_active": false, "kinetic_energy": "Ge 66%, O 33%"}, {"frequency_cm-1": 313, "symmetry": "Bu (⊥ b)", "relative_intensity": 100, "raman_active": false, "kinetic_energy": "O 72%, Ge 24%"}, {"frequency_cm-1": 336, "symmetry": "Au (∥ b)", "relative_intensity": 46, "raman_active": false, "kinetic_energy": "Ge 41%, O 39%, Ca 21%"}, {"frequency_cm-1": 476, "symmetry": "Bu (⊥ b)", "relative_intensity": 33, "raman_active": false, "kinetic_energy": "O 73%, Ge 27%", "motion": "stretches Ge–O"}, {"frequency_cm-1": 713, "symmetry": "Bu (⊥ b)", "relative_intensity": 97, "raman_active": false, "kinetic_energy": "O 86%", "motion": "stretches Ge–O"}, {"frequency_cm-1": 741, "symmetry": "Bu (⊥ b)", "relative_intensity": 96, "raman_active": false, "kinetic_energy": "O 88%", "motion": "stretches Ge–O"}, {"frequency_cm-1": 749, "symmetry": "Au (∥ b)", "relative_intensity": 70, "raman_active": false, "kinetic_energy": "O 85%, Ge 15%", "motion": "stretches Ge–O"}, {"frequency_cm-1": 876, "symmetry": "Bg", "relative_intensity": null, "raman_active": true, "kinetic_energy": "O 92%", "motion": "stretches Ge–O"}], "all_absorbing_lines_cm-1": [130, 180, 183, 215, 249, 254, 266, 270, 293, 312, 313, 331, 336, 401, 407, 440, 473, 476, 546, 713, 741, 749, 816, 821], "their_relative_intensities": [13, 3, 0, 3, 10, 13, 36, 23, 30, 12, 100, 3, 46, 23, 29, 26, 18, 33, 22, 97, 96, 70, 3, 0]}, "structure": {"cell": {"a": 6.559, "b": 8.786, "c": 6.887, "beta": 113.22}, "sites": [["Ca", "4e", 0, 0.3291, 0.25], ["Ge", "4a", 0, 0, 0], ["Ge", "4e", 0, 0.685, 0.25], ["O", "4e", 0, 0.0689, 0.25], ["O", "8f", 0.1055, 0.2019, 0.6017], ["O", "8f", 0.1934, 0.44, 0.9266]], "relaxed_in": "r²SCAN", "starting_structure": "a calculated one from the Materials Project"}, "ground_state": {"method": "r²SCAN", "program": "dft", "energy_above_hull_meV_per_atom": 0, "magnetic_order": "none"}, "notes_on_the_results": {"notes": ["The second strongest line, at 713 cm⁻¹, is 97% as strong as the strongest, so a small error could make them change places.", "The Born charges, as means over directions and each element's atoms, are 2.46 for Ca, 3.79 for Ge and −2.01 for O."]}, "run_times": {"this_property": ["r²SCAN DFPT Γ-point phonons, permittivity and Born charges with their ground state (16 atoms, 48 k-points, 360-point k-mesh for the field's response in a reduced basis): 3.9 min on 16 vCPUs (AMD EPYC)."]}}